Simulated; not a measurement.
{"formula": "Cu3AsS4", "space_group": "I-42m", "property": "lattice thermal conductivity", "of": {"temperature_K": 300}, "method": {"name": "the phonons' Boltzmann equation with three-phonon, four-phonon and isotope scattering but none by electrons, and wave-like tunnelling between branches, on forces from r²SCAN", "program": "The DFT code, phono3py 4.13 and FourPhonon 1.3, with our own scripts for the force constants", "known_error": "In our test of r²SCAN near 300 K on 44 crystals that are bonded in three dimensions, it lay typically 13% above single crystals' measured values and 50% above polycrystals', and one in ten was off by a factor of 2. None of those was a metal or a magnet, or held hydrogen."}, "notes": ["The crystal is taken as perfectly ordered, and any mixing of its elements on one kind of site, as in a solid solution, would usually lower the conductivity, and greatly if their masses differ widely.", "The conductivity is a mean over directions, for the perfect lattice as it is at 0 K, whether or not that survives to this temperature.", "The force constants were fitted to the forces in 140 randomly displaced supercells, without the long-range forces of Born charges, which need a gap.", "In r²SCAN the crystal has no gap, or one of under 0.1 eV. Heat that electrons carry, which is most of a good metal's, is left out, and so is their scattering of phonons. In our test, InAs, InSb and black phosphorus, whose calculated gaps are under 0.1 eV, came within 13% of their measured conductivities. Cu, TiC and θ-TaN came within 15% of the lattice's part in published calculations that have that scattering, but W was 4 times as high. Al was about 2 to 3.5 times as high as published even without it. TiN, HfN, TaC and NbC, which were checked for their high values, were 4 to 9 times as high as published lattice parts.", "The strongest bonds set the cubic forces' share, which says little of a loosely held atom.", "The carriers' medians are weighted by the heat that each mode carries, and that of the free path needn't be the product of the other two. These medians follow whichever modes still carry the heat, so more scattering can raise them.", "Branches are counted from the lowest at each wavevector.", "The phonons' mesh has 1,210 wavevectors, and a listed mode's share of the heat is that of all its equivalent wavevectors together. The modes nearest Γ also stand for the longer waves that the mesh misses, so their shares, and those of the lowest frequencies, depend on the mesh.", "Tunnelling between branches is in the conductivity, and is left out of the shares of the heat and of the medians. Tunnelling isn't calculated again for any figure in grains, with one isotope or without four-phonon scattering.", "The grains' walls are taken to scatter every phonon.", "The heat capacity and the diffusivity too are the vibrations' alone.", "The supercells' electrons are smeared by 0.2 eV, which weakens any anomaly that comes from the Fermi surface.", "Wavevectors q are in the reciprocal axes of the conventional cell.", "The remaining notes are on the crystal's structure and ground state.", "r²SCAN puts Cu's and Ag's filled d levels too high, so such a compound's gap is typically 0.6 to 1.1 eV too narrow, and can close."], "structure": {"cell": {"a": 5.259, "c": 10.481}, "sites": [["Cu", "2a", 0, 0, 0], ["Cu", "4d", 0, 0.5, 0.25], ["As", "2b", 0, 0, 0.5], ["S", "8i", 0.2531, 0.2531, 0.1258]], "relaxed_in": "r²SCAN", "starting_structure": "a calculated one from the Materials Cloud three-dimensional crystals database, as copied in the data set Massive Atomic Diversity"}, "values": {"conductivity_W_per_m_K": 5.2, "conductivity_by_axis_W_per_m_K": {"a": 5.4, "b": 5.4, "c": 4.8}, "isotopically_pure_conductivity_W_per_m_K": 5.2, "conductivity_in_100_nm_grains_W_per_m_K": 2.8, "lattice_thermal_diffusivity_mm2_per_s": 2.5, "isochoric_heat_capacity_MJ_per_m3_K": 2.09, "heat_carriers": {"median_free_path_nm": 86, "median_speed_km_per_s": 2.6, "median_lifetime_ps": 31, "percent_of_heat_capacity_that_carries_half_the_heat": 0.52}, "frequency_below_which_heat_is_carried_cm-1": {"50%": 42, "90%": 75}, "percent_of_heat_by_frequency_cm-1": {"0 to 20": 11, "20 to 40": 37, "40 to 60": 30, "60 to 80": 13, "80 to 100": 3, "100 to 120": 1, "120 to 140": 2, "over 140": 3}, "percent_of_heat_by_branch": {"1": 37, "2": 26, "3": 27, "4": 0, "5": 0, "6": 2, "7 to 24": 7}, "modes_that_carry_the_most_heat": [{"branch": 3, "at": "q = (1/11, 0, 0)", "equivalent_wavevectors": 4, "frequency_cm-1": 29, "speed_km_per_s": 4.9, "lifetime_ps": 98, "percent_of_heat": 7.7}, {"branch": 3, "at": "q = (1/11, 0, 1/5)", "equivalent_wavevectors": 8, "frequency_cm-1": 46, "speed_km_per_s": 5.0, "lifetime_ps": 30, "percent_of_heat": 4.7}, {"branch": 3, "at": "q = (0, 0, 1/5)", "equivalent_wavevectors": 2, "frequency_cm-1": 31, "speed_km_per_s": 4.8, "lifetime_ps": 91, "percent_of_heat": 4.0}, {"branch": 1, "at": "q = (1/11, 0, 1/5)", "equivalent_wavevectors": 8, "frequency_cm-1": 18, "speed_km_per_s": 2.1, "lifetime_ps": 130, "percent_of_heat": 3.5}, {"branch": 3, "at": "q = (1/11, 1/11, 0)", "equivalent_wavevectors": 4, "frequency_cm-1": 44, "speed_km_per_s": 5.1, "lifetime_ps": 38, "percent_of_heat": 2.9}, {"branch": 1, "at": "q = (1/11, 0, 0)", "equivalent_wavevectors": 4, "frequency_cm-1": 18, "speed_km_per_s": 3.1, "lifetime_ps": 82, "percent_of_heat": 2.6}, {"branch": 2, "at": "q = (1/11, 0, 0)", "equivalent_wavevectors": 4, "frequency_cm-1": 19, "speed_km_per_s": 3.1, "lifetime_ps": 76, "percent_of_heat": 2.4}, {"branch": 2, "at": "q = (1/11, 0, 1/5)", "equivalent_wavevectors": 8, "frequency_cm-1": 27, "speed_km_per_s": 3.0, "lifetime_ps": 42, "percent_of_heat": 2.3}], "heat_capacity_weighted_anharmonic_linewidth_percent_of_frequency": 3.4, "cubic_forces_at_classical_thermal_displacements_percent_of_harmonic": 24, "four_phonon_percent_of_heat_carrying_phonons_scattering": 13, "tunnelling_percent_of_conductivity": 4}, "measured": ["Measured on Cu3AsS4 (phase not stated): thermal conductivity 3.02 W/(m K) (300 K).", "Measured on Cu3AsS4 (Pmn21): thermal conductivity 3.02 W/(m K) (300 K).", "Measured on Cu3AsS4 (enargite, Pmn21): thermal conductivity 3.02 W/(m K)."], "ground_state": {"method": "r²SCAN", "program": "dft", "energy_above_hull_meV_per_atom": 22, "magnetic_order": "none"}, "notes_on_the_results": {"notes": ["The conductivity would be 16% higher without four-phonon scattering, and unchanged in the relaxation-time approximation.", "Our own correction for the longest sound waves, which phono3py's mesh samples poorly, gives 15% of the conductivity.", "A separate calculation of its harmonic spectrum, by frozen waves, found no imaginary mode at its own wavevectors."]}, "run_times": {"this_property": ["Drawing of randomly displaced supercells: 1 s on 4 vCPUs (AMD EPYC).", "r²SCAN single point, 144 runs: from 8 s (24 atoms, 48 k-points) to 53 s (40 atoms, 72 k-points) on 16 vCPUs, summing to 51 min.", "phono3py and FourPhonon, phonon Boltzmann transport with three-phonon scattering and randomly sampled four-phonon processes, after a fit of force constants to given forces (8 atoms, 1,210 three-phonon q-points): 3.2 min on 16 vCPUs (AMD EPYC).", "Together these used 14 vCPU-hours."]}}